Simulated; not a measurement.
{"property": "migration barrier, by several methods", "host": "GeO2", "host_structure": "α-quartz", "defect": "interstitial Cl", "charge": -1, "unpaired_electrons": 0, "definition": "The highest point of the lowest path that was found on which the guest can travel without end in at least one direction, counted from the defect's lowest form (a form is a relaxed local minimum), at a fixed charge and spin. As for diffusion in equilibrium, the path needn't pass through that form, though a guest that starts there has to get out of it first. The guest may take a host atom's site while that atom stays beside it (within 3.3 Å for the lowest form, unless the path has a lower one, and about 4.7 Å on the way, or 0.3 Å more in the larger cell). It leaves out the energy to form the defect, and any trapping at others. That path is r²SCAN's, for travel along [0 0 1]. A rough first look in r²SCAN tried the charges +1 and −1. This one was taken as the lowest of those over part of the gap. It needn't be the stable one at a given Fermi level.", "in_every_method": "The structures are r²SCAN's, in fixed supercells on the host's r²SCAN lattice, and the other methods' values are at those. A method shares the doubts of those that it builds on. There is no zero-point, thermal or spin–orbit term, and the two functionals have no added dispersion term. The values are for supercells with no spin polarisation, and a state with opposite moments on two parts of the defect can be lower. A charged cell has a uniform background, and no correction, which would nearly cancel in a barrier.", "check_against_measurements": "The only measured barriers of interstitials in oxides were of H, Li and He in TiO₂, SnO₂ and In₂O₃. The methods agreed far better with each other than with those. The search can miss a lower form or path, which no later method would mend, and a measured barrier can include trapping or be along a harder direction.", "methods": [{"method": "r²SCAN", "program": "dft", "how": "Plane-wave PAW DFT, on the host's r²SCAN lattice, with the supercell fixed and all atoms free. Forms were relaxed from many starts and joined by climbing-image elastic bands, in r²SCAN at 420 eV, in 72 sites with one mean-value k-point. The search then went on from its low forms and hops in 243 sites with the Γ point. In all it took 109 relaxations and 76 bands in r²SCAN. r²SCAN's barrier is from single points on the deciding structures, at 520 eV with one mean-value k-point. Those runs were made earlier, and aren't among the times below.", "known_error": "It missed 5 measured barriers in oxides by 0.42 eV on average (at worst 1.16 too low).", "barrier_eV": 0.15}, {"method": "HSE06", "program": "dft", "how": "r²SCAN's value, plus the change from r²SCAN to HSE06 in self-consistent single points, in 72 sites at 520 eV with one mean-value k-point.", "known_error": "It missed 5 measured barriers in oxides by 0.44 eV on average (at worst 1.17 too low).", "barrier_eV": 0.15}, {"method": "RPA+ on r²SCAN's orbitals", "program": "dft", "how": "r²SCAN's value, plus the change from r²SCAN to exact exchange with random-phase correlation and a local short-range correction, evaluated once on r²SCAN's orbitals. That is for the whole cell of 72 sites at 500 eV, without the cores' correlation, at the one k-point (½, ½, 0).", "known_error": "It missed 5 measured barriers in oxides by 0.47 eV on average (at worst 1.16 too low). Another k-point moved its change by up to 0.24 eV in a test with a small gap, and by 0.03 or less in four others.", "barrier_eV": 0.16, "each_run_with_its_scf": ["13.8 minutes on 32 vCPUs, with 20 GiB", "15.9 minutes on 32 vCPUs, with 20 GiB"]}, {"method": "RPA+ on HSE06's orbitals", "program": "dft", "how": "HSE06's value, plus the change from HSE06 to exact exchange with random-phase correlation and a local short-range correction, evaluated once on HSE06's orbitals. That is for the whole cell of 72 sites at 500 eV, without the cores' correlation, at the one k-point (½, ½, 0).", "known_error": "It missed 5 measured barriers in oxides by 0.47 eV on average (at worst 1.16 too low). Other k-points moved its change by up to 0.05 eV in five hops in Si and Ge.", "barrier_eV": 0.16, "each_run_with_its_scf": ["16.8 minutes on 32 vCPUs, with 24 GiB", "18.4 minutes on 32 vCPUs, with 24 GiB"]}, {"method": "CCSD(T) embedded in RPA+", "program": "dft", "how": "The value in RPA+ on HSE06's orbitals, plus the change when coupled cluster with singles, doubles and perturbative triples replaces it for a region around the defect, in the same cell and at the same k-point. It keeps about 8 to 11 virtual natural orbitals for each occupied one, with an MP2 correction for more. The rest of the crystal stays in RPA+.", "known_error": "It missed 5 measured barriers in oxides by 0.46 eV on average (at worst 1.13 too low). A larger region or more virtual orbitals moved it by up to 0.03 eV in five simple closed-shell hops.", "why_null": "It wasn't run, since a region of whole shells, with all the nearest neighbours of the atoms that change, would have over about 48 occupied orbitals, the limit that was set for these machines' memory.", "barrier_eV": null}], "structures": {"about": "r²SCAN's places in the smaller cell, in Å, of the atoms near the change, at the minimum and then at the saddle, where like atoms are paired by nearness. The saddle needn't lie beside the minimum, so the arrows needn't show a single hop, and an atom's periodic image may be nearer to the guest than the place that is shown.", "unit_cell_ang": [[4.986, 0.0, 0.0], [-2.493, 4.318, 0.0], [0.0, 0.0, 5.677]], "supercell_ang": [[9.973, 0.0, 0.0], [-4.986, 8.637, 0.0], [0.0, 0.0, 11.354]], "atoms": ["Cl 0.00 0.00 0.00 → -0.03 0.24 0.22", "O -1.24 -2.80 -1.85 → -1.30 -3.01 -1.91", "O 1.21 -2.28 -0.93 → 1.06 -2.04 -1.03", "O -3.42 -1.14 2.54 → -3.31 -1.15 2.33", "O -2.03 -1.72 0.49 → -2.02 -1.56 0.20", "Ge -2.19 -0.36 1.54 → -2.05 -0.26 1.41", "Ge 2.01 -2.73 -2.37 → 1.93 -2.67 -2.39", "Ge -2.95 -2.55 3.42 → -2.91 -2.49 3.34", "Ge -2.85 -2.57 -2.42 → -2.91 -2.68 -2.48", "Ge -0.50 -2.21 -0.33 → -0.59 -2.30 -0.45", "O -2.97 1.03 0.82 → -2.97 1.11 0.80", "O -1.03 0.15 2.78 → -1.12 0.20 2.87", "O -0.35 -3.40 0.96 → -0.42 -3.37 0.93", "O -3.92 -1.83 -1.28 → -3.99 -1.90 -1.37", "O -3.67 -2.25 4.99 → -3.66 -2.16 4.89", "O 3.67 -2.96 -1.90 → 3.55 -2.96 -1.85", "O -3.42 -4.13 -2.99 → -3.50 -4.23 -3.02", "O 2.30 1.31 0.97 → 2.40 1.35 0.99", "O -5.96 0.13 2.83 → -5.90 0.12 2.83", "O -3.65 1.39 3.85 → -3.63 1.41 3.87", "O 1.90 -1.56 -3.69 → 1.90 -1.56 -3.75", "O -2.91 -1.50 -3.80 → -2.90 -1.59 -3.85", "O 1.49 -4.26 -3.01 → 1.38 -4.22 -2.96", "O 1.49 1.62 -1.95 → 1.43 1.57 -1.93", "O -3.44 -4.08 2.73 → -3.38 -4.05 2.69", "O -1.14 2.45 -1.14 → -1.21 2.54 -1.20", "O 1.68 -5.03 -0.04 → 1.62 -4.95 -0.06", "Ge -0.20 1.69 -2.40 → -0.26 1.67 -2.38", "O -1.24 -2.76 3.75 → -1.21 -2.70 3.72", "O -0.84 0.14 -2.90 → -0.92 0.11 -2.82", "O 2.00 -1.49 1.93 → 2.03 -1.47 1.91", "Ge 2.31 2.24 -0.52 → 2.26 2.22 -0.52", "O -0.54 -3.31 -4.88 → -0.56 -3.32 -4.92", "O -0.39 2.76 1.82 → -0.44 2.83 1.91", "Ge -0.33 1.68 3.20 → -0.35 1.70 3.24", "Ge -2.74 2.06 -0.57 → -2.79 2.14 -0.59", "O -1.04 -6.18 -1.07 → -1.11 -6.15 -1.11", "O 3.92 -0.67 -0.03 → 3.94 -0.66 -0.05"]}, "run_times": ["r²SCAN single point, in the DFT code, 2 runs (73 atoms): 8 s each on 16 vCPUs (AMD EPYC).", "HSE06 single point, in the DFT code, 2 runs (73 atoms): 40 to 41 s each on 16 vCPUs (AMD EPYC).", "RPA+ single point on r²SCAN's orbitals, in the DFT code, 2 runs (73 atoms): 829 to 957 s each on 32 vCPUs (AMD EPYC).", "RPA+ single point on HSE06's orbitals, in the DFT code, 2 runs (73 atoms): 1,008 to 1,103 s each on 32 vCPUs (AMD EPYC)."]}